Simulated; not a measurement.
{"formula": "Cs4HBr2Cl", "space_group": "P2/m", "property": "spin–orbit splittings at the band edges", "method": {"name": "r²SCAN with spin–orbit coupling", "program": "dft", "known_error": "In our tests on 11 semiconductors with no atom heavier than tellurium, r²SCAN's split-off energies were typically 5% under the measured ones (in Carrier and Wei, arXiv:cond-mat/0403409), while its gaps are usually too narrow, and its spin splittings have had only one test against measurement (Sakano et al., arXiv:1205.3005)."}, "notes": ["The bands, and so the gap, were made self-consistent with spin–orbit coupling, with no atom moved.", "The crystal has an inversion, which with time reversal keeps every level twofold, so no band's spins are split.", "Coordinates of k are in the reciprocal axes of the conventional cell.", "The remaining notes are on the crystal's structure and ground state.", "The gap in r²SCAN+rVV10 is typically 20 to 30% too narrow, by our tests."], "structure": {"cell": {"a": 8.517, "b": 4.915, "c": 8.534, "beta": 109.34}, "sites": [["Cs", "2m", 0.2467, 0, 0.7702], ["Cs", "2n", 0.2336, 0.5, 0.2255], ["H", "1a", 0, 0, 0], ["Br", "1f", 0, 0.5, 0.5], ["Br", "1g", 0.5, 0, 0.5], ["Cl", "1e", 0.5, 0.5, 0]], "relaxed_in": "r²SCAN+rVV10", "starting_structure": "a calculated one from the Alexandria database"}, "values": {"r²SCAN_gap_without_the_coupling_eV": 3.69, "r²SCAN_gap_with_the_coupling_eV": 3.69, "valence_top_at": "zone-boundary point k = (0.5, 0.5, 0)", "conduction_bottom_at": "Γ", "valence_spin_splitting_meV": 0, "valence_spin_splitting_coefficient_α_eV_Å": 0, "conduction_spin_splitting_meV": 0, "conduction_spin_splitting_coefficient_α_eV_Å": 0}, "ground_state": {"method": "r²SCAN+rVV10", "program": "dft", "energy_above_hull_meV_per_atom": 46, "magnetic_order": "none"}, "notes_on_the_results": {"notes": ["Without the coupling, neither edge is a threefold level that lies clear of the other bands, so no split-off energy is given."]}, "run_times": {"this_property": ["r²SCAN single point, 2 runs (8 atoms): 15 s (32 k-points) and 29 s (120 k-points) on 4 vCPUs (Intel Xeon).", "r²SCAN single point with band energies, 2 runs (8 atoms, 32 k-points): 19 s (bands at 52 k-points) and 25 s (bands at 69 k-points) on 4 vCPUs (Intel Xeon).", "r²SCAN+SOC single point with band energies (8 atoms, 32 k-points, with a search for the band edges over many further k-points): 19 s on 16 vCPUs (Intel Xeon).", "Together these used 11 vCPU-minutes."]}}